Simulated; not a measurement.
{"formula": "Mg3FePt4", "space_group": "P4/mmm", "property": "plasma frequency and Fermi velocity", "method": {"name": "r²SCAN", "program": "The DFT code and BoltzTraP2 26.3.1", "known_error": "In our tests on 28 metals, its plasma frequencies missed the measured ones by 13% in the median and were mostly too high, most of all in the magnets Fe and FeSn, at 1.7 and 2.6 times the measured."}, "notes": ["BoltzTraP2 interpolated the bands from 612 irreducible k-points. The sums over the Fermi surface are at 300 K, without spin–orbit coupling. The plasma frequency is Drude's, unscreened. All electrons are taken to have one mean free path λ, which isn't calculated. Correlations that make electrons heavier are left out.", "These are the figures of the magnetic order that is given, and can change much with that order.", "The remaining notes are on the crystal's structure and ground state.", "r²SCAN puts the magnetic metals Cr, Fe and Co too low in energy beside many of their compounds, so one that has been made can seem unstable, most of all where that element is among its competing phases.", "r²SCAN can give a metal moments that are too large, or that the real one lacks, and can choose the wrong order."], "structure": {"cell": {"a": 2.924, "c": 14.191}, "sites": [["Mg", "1a", 0, 0, 0], ["Mg", "2g", 0, 0, 0.2529], ["Fe", "1b", 0, 0, 0.5], ["Pt", "2h", 0.5, 0.5, 0.1264], ["Pt", "2h", 0.5, 0.5, 0.385]], "relaxed_in": "r²SCAN", "starting_structure": "a calculated one from the Alexandria database"}, "values": {"plasma_frequency_eV": 5.2, "rms_fermi_velocity_1e5_m_per_s": 7.38, "resistivity_times_mean_free_path_1e-16_ohm_m2": 15.1, "lowest_plasma_frequency_eV": 3.9, "highest_plasma_frequency_eV": 5.74, "resistivity_times_mean_free_path_along_best_axis_1e-16_ohm_m2": 12.9, "resistivity_times_mean_free_path_along_worst_axis_1e-16_ohm_m2": 22.9}, "ground_state": {"method": "r²SCAN", "program": "dft", "energy_above_hull_meV_per_atom": 19, "magnetic_order": "antiferromagnetic"}, "notes_on_the_results": {"notes": ["The plasma frequency is 5.74 eV in the ab plane and 3.90 along c, with a root mean square of 5.20. On their own k-mesh, these sums have 0.29 states per eV and atom at the Fermi level.", "The resistivity times λ is 12.9 × 10⁻¹⁶ Ω m² in the ab plane and 22.9 along c, with a harmonic mean of 15.1."]}, "run_times": {"this_property": ["r²SCAN single point with band energies, 8 runs (16 atoms, 392 k-points, spin-polarised): from 23 s (bands at 49 k-points) to 88 s (bands at 320 k-points) on 16 vCPUs (AMD EPYC), summing to 7.5 min.", "BoltzTraP2, band interpolation and Boltzmann transport, 4 runs (16 atoms, 36 bands): from 15 s (49 irreducible k-points) to 47 s (612 irreducible k-points) on 4 vCPUs (AMD EPYC), summing to 2.1 min.", "Together these used 2.1 vCPU-hours."]}}